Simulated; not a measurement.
{"step": "Ti(N(CH3)2)2(NH2)* + H* → Ti(N(CH3)2)(NH2)* + HN(CH3)2*", "face": "TiN(100)", "about": "Part of a network of reactions for the thermal atomic layer deposition of TiN on itself. The slab was cut from the crystal at rev-vdW-DF2's lattice (a = 4.230 Å), and is 6.4 Å thick, with its lowest 50% of atoms held and N and Ti outermost. In rev-vdW-DF2 it had the lowest surface energy of 6 endings with the film's own formula, of 6 low-index faces that aren't polar, each in its smallest cell. In rev-vdW-DF2's tests of this slab with Cl, CO and an adatom, a finer k-mesh than the energies' moved an energy of adsorption by up to 0.03 eV (1.4%), a wider cell (where the site was the same) by 0.010 eV (0.5%), and more held layers by 0.12 eV (6.2%), where the percentages are of those energies' mean size. Its low work function can bring the program's warning of density in the vacuum, but 7.5 Å more vacuum moved the energies of NH₃, NH₂ and Br by under 0.001 eV (0.1% of their binding). Vibrations are taken on a rigid slab, so by the reduced mass the stretch of a bond to one of its N, other than H's, can be a quarter or more too low.", "method": "Plane-wave PAW DFT in our DFT code. rev-vdW-DF2 made the structures and vibrations, from starts that learned potentials proposed, and r²SCAN+rVV10, optB88-vdW and RPBE are single points on those structures. optB88-vdW is close kin to rev-vdW-DF2, so their agreement shows little, and RPBE has no dispersion, so it binds large fragments too weakly. A star marks what is adsorbed. Each fragment is alone in its cell on a clean face, where a film that grows is crowded and rough. Energies are electronic, with no zero-point energy unless they say so. The slab is Ti48N48, with its lowest 48 atoms held, in a cell of 1.07 nm² by 25 Å, with a dipole correction. Its k-mesh is 2×2 shifted for structures and 3×3 for energies, which are extrapolated from a Gaussian smearing of 0.2 eV. Each energy had a search for lower electronic states. rev-vdW-DF2's also tested for a magnet, and the other methods have spin only where it found one. Wavenumbers are with the slab held still, so by the reduced mass the stretch of a bond to one of its atoms is too low, by up to about half where that atom is much the lighter. Reactants and products are each at their lowest found, and apart, from runs that aren't among those timed here. Atoms count as bonded within 1.22 times the sum of their covalent radii plus 0.1 Å, and hollows of different stacking aren't told apart.", "search": "The learned potential PET-MAD began 18 scans and 40 guesses with the bonds half made, and refined the lowest. Another learned potential climbed from 32 copies of the lowest tops. DFT tried 2 of the lowest paths, and a lower one may exist. Moves between sites and conformers are taken to be faster than the step. One calculator jumped between all these structures, which is the likely cause of any warning on its trajectory's energy.", "known_errors": ["Against 15 barriers of small molecules on Ru, Rh, Ir and NiAl, derived from measurements (three are those of functionals that match molecular beams, one of them RPBE), the mean absolute error was 0.41 eV (46% of the mean size) in rev-vdW-DF2, 0.50 (55%) in r²SCAN+rVV10, 0.35 (39%) in optB88-vdW and 0.16 (18%) in RPBE. On average rev-vdW-DF2 put the 7 from the gas 0.56 eV (77%) too low, the 5 splittings on the surface 0.29 eV (31%) too low and the 3 recombinations 0.28 eV (22%) too high. In rev-vdW-DF2, 29 differences between them of over 0.2 eV (0.87 on average) were 58% off, and 86% had the right sign. So rev-vdW-DF2 missed our pass mark (0.2 eV and 25%, with differences under 50% off and 85% right in sign). RPBE met it. Trends between faces are barely tested. No measured case had a halogen, a precursor or a large ligand, or was on Mo or a silicide.", "In all 26 whole reactions that were checked against tabulated enthalpies (of metal halides, carbonyls and RuO₄), all four methods put the way from the gaseous precursor to the film too far uphill, by a mean 1.6 to 1.9 eV a molecule (47% to 57% of the mean size). Their spread doesn't show this error, and how it's shared among the steps is unknown.", "A random 162 steps were searched again on PET-MAD alone, about three times as hard and from another seed. In rev-vdW-DF2 its top was over 0.1 eV lower (about 14% of a typical barrier) in 24, and that much higher in 11. Only 10 of the lower ones were converged saddles that lead to the products, and those were at most 0.5 eV lower.", "As a test of the program alone, VASP made r²SCAN+rVV10 single points on the same structures for 1099 steps of smaller fragments without spin. Its barriers differed from our DFT code's by a mean 0.004 eV (0.6% of their mean size), and by at most 0.03."], "outcome": "The top is a saddle that was converged on DFT's forces, with a negative curvature along its mode. DFT relaxations from its two sides gave the structures before and after it. Those could stop at 0.05 eV/Å, so either may be a shelf and no true minimum. It's the highest point of a path of several stages, not all of which DFT followed.", "top_above_the_reactants_eV": {"r²SCAN+rVV10": 1.54, "optB88-vdW": 1.43, "RPBE": 1.07}, "reaction_energy_eV": {"rev-vdW-DF2": 0.2, "r²SCAN+rVV10": 0.28, "optB88-vdW": 0.28, "RPBE": 0.03, "range": "0.25 eV, 127% of their mean size (0.08 eV without RPBE)", "signs": "too near zero to tell"}, "rates": {"about": "By transition-state theory, at kT/h over the highest in free energy of the top and the two sides, with no tunnelling, diffusion or count of equivalent paths. Where two fragments meet, a constant is per site, and is to be multiplied by both coverages. The adsorbate's atoms vibrate harmonically on a rigid slab, with imaginary modes and those under 50 cm⁻¹ raised to that, which understates the entropy of what is loosely bound.", "°C": [200, 300, 400], "forward": {"rev-vdW-DF2_zero_point_change_to_the_top_eV": 0.05, "rev-vdW-DF2_prefactor_over_the_top_at_300_°C_per_s": "1.1e+13", "log10_rate_constant_per_s": {"rev-vdW-DF2": [-1.0, 1.5, 3.2], "r²SCAN+rVV10": [-3.9, -1.0, 1.1], "optB88-vdW": [-2.8, 0.0, 1.9], "RPBE": [1.1, 3.2, 4.6], "range": [5.0, 4.2, 3.5], "range_without_RPBE": [2.9, 2.5, 2.1]}}, "backward": {"rev-vdW-DF2_zero_point_change_to_the_top_eV": -0.17, "rev-vdW-DF2_prefactor_over_the_top_at_300_°C_per_s": "5.0e+12", "log10_rate_constant_per_s": {"rev-vdW-DF2": [3.1, 4.8, 6.0], "r²SCAN+rVV10": [1.0, 3.1, 4.6], "optB88-vdW": [2.1, 4.0, 5.3], "RPBE": [3.4, 5.0, 6.2], "range": [2.4, 1.9, 1.6], "range_without_RPBE": [2.1, 1.7, 1.4]}}}, "in_rev-vdW-DF2": {"apart": {"Ti(N(CH3)2)2(NH2)*": "Ti to 1 N and 4 Ti; N to 1 Ti (×3)", "H*": "H to 1 Ti", "Ti(N(CH3)2)(NH2)*": "Ti to 1 N and 4 Ti; N to 1 Ti (×2)", "HN(CH3)2*": "N to 1 Ti"}, "along_the_path": {"before": {"eV_against_the_top_on_the_structures_mesh": -0.63, "parting_Ti1–N15_Å": 2.07, "forming_N15–H23_Å": 2.47, "bonded": "Ti to 1 N and 4 Ti; N to 1 Ti (×2); H to 1 N"}, "top": {"eV_against_the_top_on_the_structures_mesh": 0.0, "parting_Ti1–N15_Å": 2.2, "forming_N15–H23_Å": 1.33, "bonded": "Ti to 1 N and 4 Ti; N to 1 Ti (×2); H to 1 Ti"}, "after": {"eV_against_the_top_on_the_structures_mesh": -0.97, "parting_Ti1–N15_Å": 2.3, "forming_N15–H23_Å": 1.03, "bonded": "Ti to 1 N and 4 Ti; N to 1 Ti (×2)"}}, "at_the_top": {"bonds_to_the_slab_Å": {"Ti1–N(s)": [1.98], "Ti1–Ti(s)": [2.73, 2.94, 3.17, 3.38], "N15–Ti(s)": [2.41], "N20–Ti(s)": [2.22], "H23–Ti(s)": [1.94]}, "own_bonds_Å": {"Ti1–N6": 1.93, "C2–N6": 1.46, "N6–C7": 1.45, "Ti1–N15": 2.2, "C11–N15": 1.48, "N15–C16": 1.48, "Ti1–N20": 2.04, "N15–H23": 1.33}, "bader_charge_e": 0.38, "bader_charges_e": {"Ti1": 1.7, "C2": 0.32, "N6": -1.15, "C7": 0.34, "C11": 0.28, "N15": -1.13, "C16": 0.28}, "work_function_eV": {"clean": 3.17, "with_it": 2.42}, "d_band_centre_of_the_bonded_atoms_when_clean_eV": 0.79, "largest_move_of_a_slab_atom_Å": 0.14, "wavenumbers_cm-1": "1299i 41 74 80 95 99 123 142 153 170 184 201 212 223 240 255 268 294 302 326 342 450 459 495 522 548 566 600 875 908 1004 1044 1055 1059 1090 1105 1124 1144 1191 1233 1268 1370 1386 1393 1400 1409 1426 1429 1437 1440 1446 1455 1464 1482 1612 2840 2846 2864 2871 2877 2886 2906 2936 2949 2989 2998 3013 3335 3414", "structure_Å": "Ti1 0.00 0.00 2.00; C2 0.44 0.70 4.55; H3 1.38 0.54 5.11; H4 -0.22 1.34 5.17; H5 -0.04 -0.29 4.45; N6 0.69 1.30 3.24; C7 1.34 2.58 3.36; H8 1.58 2.98 2.36; H9 2.29 2.50 3.93; H10 0.70 3.31 3.89; C11 -2.78 0.80 2.96; H12 -2.51 1.75 2.47; H13 -3.89 0.71 2.96; H14 -2.45 0.83 4.01; N15 -2.17 -0.33 2.23; C16 -2.44 -1.59 2.96; H17 -2.01 -2.44 2.41; H18 -2.02 -1.57 3.98; H19 -3.53 -1.75 3.06; N20 0.85 -1.85 2.18; H21 1.82 -1.90 2.49; H22 0.34 -2.62 2.63; H23 -3.04 -0.49 1.24; Ti(s) -1.69 -0.23 -0.13; Ti(s) -0.01 2.34 -0.14; Ti(s) 2.54 0.63 -0.13; Ti(s) 0.86 -1.95 -0.03; N(s) 0.40 0.20 0.06"}}, "run_times": ["a search for a fragment's poses with the learned potential PET-MAD (118 atoms): 749 s on 16 vCPUs (AMD EPYC).", "a search for a step's saddles with the learned potential PET-MAD (119 atoms): 3,032 s on 16 vCPUs (AMD EPYC).", "rev-vdW-DF2 search for a saddle and its ends in our DFT code, with the learned potential PET-MAD choosing the steps (119 atoms): 1,884 s on 16 vCPUs (AMD EPYC).", "rev-vdW-DF2 relaxation of a slab in our DFT code (96 atoms): 72 s on 16 vCPUs (Intel Xeon).", "rev-vdW-DF2 single point on a slab in our DFT code, with a search for lower electronic states, 2 runs (96 atoms): 53 to 339 s each on 16 vCPUs (AMD EPYC, Intel Xeon).", "r²SCAN+rVV10 single point on a slab in our DFT code, with a search for lower electronic states, 2 runs (96 to 119 atoms): 141 to 231 s each on 16 vCPUs (AMD EPYC).", "optB88-vdW single point on a slab in our DFT code, with a search for lower electronic states, 2 runs (96 to 119 atoms): 53 to 77 s each on 16 vCPUs (AMD EPYC).", "RPBE single point on a slab in our DFT code, with a search for lower electronic states, 2 runs (96 to 119 atoms): 125 to 149 s each on 16 vCPUs (Intel Xeon).", "searches for saddles and their ends with a learned potential, and not DFT (119 atoms): 29 s on one shared H100.", "rev-vdW-DF2 single point on a slab in our DFT code, with a search for lower electronic states (119 atoms): 397 s on 32 vCPUs (Intel Xeon).", "rev-vdW-DF2 force constants of an adsorbate by finite differences in our DFT code, 4 runs (119 atoms): 974 to 1,873 s each on 16 vCPUs (AMD EPYC, Intel Xeon)."]}